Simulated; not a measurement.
{"formula": "CeC2", "space_group": "I4/mmm", "property": "relaxed structure and ground state", "method": {"name": "OFR2", "program": "VASP 6.6.1", "in_general": "The crystal is relaxed with density functional theory in VASP, a plane-wave PAW code, using OFR2, a meta-GGA functional that takes the density's Laplacian in place of the orbitals' kinetic energy, with spin. DFT starts from a learned potential's guess (PET-MAD or PET-OMat) where that lies near the starting structure, and from the starting structure too where the guess goes far. A few collinear magnetic orders are tried wherever a moment survives, and the relaxation keeps the starting symmetry unless such an order lowers it. All this is at 0 K, for perfectly ordered crystals, without zero-point energy, spin–orbit coupling, a Hubbard U or long-range dispersion forces. VASP gives the energies, forces and stresses, and our own optimiser moves the atoms and the cell, with the stress corrected for the finite cutoff. In our tests 14 of 17 magnets with up to four atoms gave a result, for 4 to 38 core-hours each, and most larger ones hadn't after three hours on 16 CPUs. Its stress missed its energy's slope by enough to move the volumes of elemental H, Mn and Fe by 4 to 5%, and its forces on Zr were noisy by up to 0.08 eV/Å. Two elements that it doesn't take here converged in it to energies that seem too low by over 0.1 eV per atom, and a compound could do the same.", "caveats": ["In our tests this functional took one or more elements, which it isn't run on, to energies that seem too low by over 0.1 eV per atom. A compound could do the same."]}, "values": {"volume_Å3_per_atom": 14.57, "density_g_per_cm3": 6.24, "formation_energy_eV_per_atom": -0.289, "band_gap_eV": 0.0, "magnetic_order": "none"}, "structure": {"cell": {"a": 3.732, "c": 6.274}, "sites": [["Ce", "2a", 0, 0, 0], ["C", "4e", 0, 0, 0.3948]], "relaxed_in": "OFR2", "starting_structure": "a measured one from the Crystallography Open Database", "before_relaxation": {"space_group": "I4/mmm", "cell": {"a": 3.875, "c": 6.477}, "sites": [["Ce", "2a", 0, 0, 0], ["C", "4e", 0, 0, 0.4011]]}}, "measured": ["Measured at an unlisted temperature: a = 3.875 Å and c = 6.477 Å (Atoji, Journal of Chemical Physics 46, 1891, 1967; COD 1528322). The relaxed volume is 10.2% smaller. In the measured cell, the relaxed fractional coordinates put every atom within 0.05 Å of its measured place. One C atom's nearest C in the measured crystal lies at 1.28 Å, and in the relaxed one those two lie 1.32 Å apart. Either the calculation or the measurement may be at fault, since published coordinates are often much less sure than the cell."], "notes_on_the_results": {"notes": ["Relaxed CeC₂: space group I4/mmm, 3 atoms in the primitive cell, 14.57 Å³ per atom, 6.24 g/cm³", "Neighbours: Ce has 10 C (2 at 2.48 and 8 at 2.72 Å) and 4 Ce at 3.73 Å. C has 1 C at 1.32 Å and 5 Ce (1 at 2.48 and 4 at 2.72 Å).", "Formation energy: −0.289 eV per atom, from fcc Ce (space group Fm-3m) and graphite (space group P6_3/mmc).", "Ce's 4f electrons are in the valence. Functionals often place such levels poorly, and we haven't tested OFR2 on them.", "Magnetism: no moments. No lower state came from starting with parallel spins.", "Band gap (OFR2): none, so it is a metal. The density of states at the Fermi level, averaged over about 0.1 eV, is 1.18 per eV per atom."]}, "run_times": {"this_calculation": ["VASP, OFR2 single point, 3 runs (3 atoms, light settings): from 23 s (576 k-points) to 40 s (5×5×5 k-mesh, spin-polarised) on 4 vCPUs, summing to 97 s.", "The learned potential PET-OMat, finite-difference Hessian to precondition DFT's relaxation, 2 runs (3 atoms): 10 to 11 s each on 4 vCPUs (AMD EPYC).", "VASP, OFR2 relaxation (3 atoms, 432 k-points, 4 steps): 85 s on 4 vCPUs (AMD EPYC).", "VASP, OFR2 relaxation (3 atoms, 2,400 k-points, 3 steps): 2.0 min on 16 vCPUs (AMD EPYC).", "VASP, OFR2 single point with band energies (3 atoms, 1,024 k-points, bands at 219 k-points): 1.7 min on 4 vCPUs (AMD EPYC).", "Together these used 53 vCPU-minutes."]}}